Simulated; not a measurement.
{"formula": "Ca2InSbAs", "space_group": "P2_1/m", "property": "Mössbauer parameters", "of": {"nucleus": "121Sb"}, "method": {"name": "r²SCAN+rVV10", "program": "dft", "known_error": "In our tests its isomer shifts missed 16 measured ones by 0.5 mm/s on average, and its quadrupole couplings missed 83 measured ones of various elements, three of them Sb's, by 10% in the median."}, "notes": ["The parameters are for atoms at rest. Velocities are for the γ ray of 37.13 keV. The coupling is eQVzz, for the ground level's tabulated quadrupole moment Q of −543 mb (Stone, IAEA, INDC(NDS)-0833, 2021).", "The isomer shift is against InSb, from the density at the nucleus by a straight line that is fitted to the measured shifts of 16 sites. In our tests that line put InSb itself at +0.47 mm/s, and not at zero. How well it ranks similar crystals hasn't been tested.", "Spin–orbit coupling is left out, which can move the gradients at and beside In and Sb. In our tests it moved some heavy elements' by next to nothing, and Bi's in Bi₂Se₃ by over half."], "values": {"sites": {"Sb": {"isomer_shift_mm_per_s": -0.85, "quadrupole_coupling_mm_per_s": 13.28, "Vzz_1e21_V_per_m2": -30.3, "asymmetry": 0.53, "Vzz_axis": "at 82° to its shortest bond (to In)"}}}, "structure": {"cell": {"a": 8.37, "b": 4.331, "c": 8.339, "beta": 115.86}, "sites": [["Ca", "2e", 0.0493, 0.25, 0.3328], ["Ca", "2e", 0.5678, 0.25, 0.7033], ["In", "2e", 0.6255, 0.25, 0.0938], ["Sb", "2e", 0.147, 0.25, 0.9904], ["As", "2e", 0.7201, 0.25, 0.4419]], "relaxed_in": "r²SCAN+rVV10", "starting_structure": "a calculated one from the Alexandria database"}, "ground_state": {"method": "r²SCAN+rVV10", "program": "dft", "energy_above_hull_meV_per_atom": 74, "magnetic_order": "none"}, "notes_on_the_results": {"notes": ["By Löwdin's projections, Sb's valence shell holds 1.66 s and 3.64 p electrons, of which the p orbital along the axis of Vzz holds 1.48 electrons, and the two across it 1.08 each on average. These counts move charge from anions to cations, so they compare only between sites with like neighbours, and to about 0.03 electron. In our tests such counts followed large changes of a gradient, but not always those of about 10%. In a few test crystals an s electron was worth about −19 mm/s of shift, and a p electron +1."]}, "run_times": {"this_property": ["r²SCAN+rVV10 single point with electric field gradients, 2 runs (10 atoms): 24 s (756 k-points) and 34 s (1,440 k-points) on 16 vCPUs (AMD EPYC).", "r²SCAN+rVV10 single point (10 atoms, 336 k-points): 18 s on 16 vCPUs (AMD EPYC).", "Together these used 20 vCPU-minutes."]}}